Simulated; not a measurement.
{"formula": "Ga2AsP", "space_group": "R3m", "property": "point defect", "of": {"defect": "Mg on Ga's site", "site": ["Ga", "3a", 0, 0, 0.4952]}, "method": {"name": "HSE06 supercell at one k-point, with the atoms held where r²SCAN left them after a search in PBEsol, and corrected for its size", "program": "VASP 6.6.1, with our DFT code for the band gap and the permittivities, and pydefect 0.10.1 for the correction", "known_error": "Only two deep acceptors' levels were checked, which were 0.06 and 0.13 eV deeper than measured."}, "notes": ["Only the nearest neighbours are listed, so longer bonds may be left out.", "A shallow level's depth isn't the hybrid's own, since the model takes its mass and permittivity from the study in r²SCAN.", "The remaining notes are on the crystal's structure and ground state.", "The gap in r²SCAN is typically 20 to 30% too narrow, by our tests."], "caution": "Some of these results are doubtful; see the notes after them.", "values": {"host_band_gap_eV": 1.85, "stable_charges": [0, -1], "transition_levels": [{"charges": "0/-1", "above_valence_band_eV": 0.04, "below_conduction_band_eV": 1.81, "kind": "shallow acceptor"}]}, "structure": {"cell": {"a": 3.93, "c": 19.261}, "sites": [["Ga", "3a", 0, 0, 0], ["Ga", "3a", 0, 0, 0.4952], ["As", "3a", 0, 0, 0.6224], ["P", "3a", 0, 0, 0.1226]], "relaxed_in": "r²SCAN", "starting_structure": "a calculated one from the Materials Project"}, "ground_state": {"method": "r²SCAN", "program": "our DFT code", "energy_above_hull_meV_per_atom": 10, "magnetic_order": "none"}, "notes_on_the_results": {"notes": ["Charges from +1 to −1 were calculated, in a supercell of 48 atoms whose images lie 10.4 Å apart. There, at one mean-value k-point, away from Γ, VASP relaxed eight defect structures with PBEsol, and then, with r²SCAN, the best at each charge that the defect held. A relaxation stops, often at its first step in the second functional, once it is predicted to gain under 4 meV more in the first or 8 meV in the second, and that gain is counted. One that runs out of steps may have up to 50 meV left. The size correction (after Kumagai and Oba) uses a static permittivity of 12.3 to 12.4 by axis. Of two sites it is on the one that is lowest at a charge of −1, by 0.33 eV in PBEsol. Its other charges were started only there, and on another site its levels may differ.", "VASP then ran HSE06 on two of the defect's structures and on the perfect cell, with the atoms held. Those are the states that were stable in r²SCAN or might become so, and the hybrid hasn't tested any other charge. The valence-band top is the perfect cell's highest level, moved by r²SCAN's step from its k-point to the true top, and the gap of 1.9 eV is HSE06's by our DFT code.", "As the Fermi level rises through the gap, the defect's charge goes from 0 to −1. (0/−1) is shallow: no deeper state of its hole was found, and a hydrogen-like model with a calculated band mass of 0.45 free-electron masses binds it by roughly 0.04 eV. No positive state was found to be stable in the gap.", "Counting from the valence-band top, the study from r²SCAN's energies, in the same gap, has (0/−1) shallow, about 0.04 eV from the valence-band top by a hydrogen-like model.", "At a charge of −1, it has 3 P at 2.47 Å and 1 As at 2.53 Å, where Ga had 3 P at 2.39 Å and 1 As at 2.45 Å.", "In HSE06 some of the charge is in a band at a charge of 0, so that state is left out.", "These further numbers aren't settled. A state at a charge of 0 isn't counted, since some of the charge is in a band. If it is counted, then by HSE06's own states, at 0 and −1, (0/−1) lies 0.14 eV above the valence-band top. The energy of so spread a hole depends on the cell. At its one k-point, the perfect crystal's highest filled level lies 0.19 eV below the valence-band top, and the hole gains up to 0.13 eV by exchange with itself.", "The remaining notes are on the crystal's structure and ground state.", "Another structure of this formula, one from Alexandria in space group I-42d, lies 6 meV per atom below the crystal."]}, "run_times": {"this_property": ["Our DFT code, r²SCAN single point (4 atoms, 108 k-points): 2 s on 4 vCPUs (AMD EPYC 9R45).", "Our DFT code, HSE06 single point with band energies (4 atoms, 196 k-points, bands at 1 k-point): 16 s on 16 vCPUs (AMD EPYC).", "Our DFT code, r²SCAN single point with band energies (4 atoms, 256 k-points, bands at 4 k-points): 5 s on 4 vCPUs (Intel Xeon 6975P-C).", "Our DFT code, r²SCAN DFPT Γ-point phonons, permittivity and Born charges with their ground state (4 atoms, 256 k-points, 864-point k-mesh for the density and further k-points of its own for the field's response): 1.8 min on 4 vCPUs (AMD EPYC).", "pydefect, finite-size charge corrections, 8 runs: 2 to 3 s each on 4 vCPUs, summing to 20 s.", "Its runs, timed or not, include those on the perfect crystal, and the semilocal search for the defect's structures."]}}